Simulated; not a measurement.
{"formula": "(H3O)Nd(SO4)2", "space_group": "P2_1/c", "property": "refractive index and optical absorption", "method": {"name": "r²SCAN+rVV10 by independent particles, moved to HSE06's gap, without excitons, local fields, phonons or spin–orbit coupling", "program": "our DFT code", "known_error": "We have no test with 4f electrons held in the core, and in our tests on 54 other crystals with direct gaps over 1.2 eV, it missed the refractive index measured below the gap by 3% on average."}, "notes": ["Local fields would lower the index and the absorption most for light polarised perpendicular to its layers. In our tests on four layered semiconductors, that index less the one within the layers was 0.2 to 0.6 too high, so a large birefringence may be half the real one, and a small one many times too small or of the wrong sign. The 4f electrons of Nd are held in the core, so every transition from or to them is missing, and the real crystal can absorb light below these onsets.", "The onsets share the error of HSE06's gap. In our tests on 19 crystals other than halides to which it gave over 6 eV, HSE06 missed the measured gap, mostly an edge of absorption, by 0.65 eV on average, and was usually too narrow.", "Coordinates of k are in the reciprocal axes of the conventional cell.", "The remaining notes are on the crystal's structure and ground state.", "The crystal lies 7 meV per atom above another structure of this formula, one from Alexandria in space group P2_1/c too but with its atoms arranged differently.", "A real form can lie above another if it is made at high pressure or temperature. DFT can also misrank two forms, as r²SCAN puts rutile above anatase, and hcp Co above bcc.", "Nd is calculated as trivalent, with its 4f electrons held in the core, so their moment and levels are left out. Its PAW file is pslibrary's, regenerated with an added f projector that was set by agreement with VASP.", "The gap in r²SCAN+rVV10 is usually too narrow, but the 4f levels that are left out, above all Pr's and Tb's, can really lie inside a wide gap, and make the real one narrower still."], "caution": "The crystal's structure or ground state is in some doubt; see the notes after the results.", "structure": {"cell": {"a": 8.597, "b": 6.967, "c": 10.619, "beta": 90.96}, "sites": [["Nd", "4e", 0.0586, 0.1688, 0.3456], ["H", "4e", 0.3525, 0.5304, 0.6601], ["H", "4e", 0.4105, 0.7443, 0.1297], ["H", "4e", 0.4667, 0.071, 0.8672], ["S", "4e", 0.1917, 0.6646, 0.3913], ["S", "4e", 0.2774, 0.3502, 0.0825], ["O", "4e", 0.1005, 0.5093, 0.323], ["O", "4e", 0.1326, 0.6781, 0.5199], ["O", "4e", 0.115, 0.0704, 0.5627], ["O", "4e", 0.1512, 0.6619, 0.8129], ["O", "4e", 0.2645, 0.1949, 0.1791], ["O", "4e", 0.3112, 0.2653, 0.9582], ["O", "4e", 0.3568, 0.6291, 0.392], ["O", "4e", 0.3836, 0, 0.6211], ["O", "4e", 0.4362, 0.628, 0.6662]], "relaxed_in": "r²SCAN+rVV10", "starting_structure": "a measured one from the Crystallography Open Database"}, "values": {"refractive_index_at_long_wavelengths": 1.67, "electronic_permittivity": 2.79, "refractive_index_at_589_nm": 1.68, "refractive_index_at_589_nm_by_polarisation": {"at 42° from a": 1.67, "along b": 1.68, "at 43° from c": 1.69}, "birefringence_at_long_wavelengths": 0.023, "birefringence_at_589_nm": 0.025, "abbe_number": 73, "onset_of_direct_absorption_at_1_per_μm_eV": 7.63, "onset_above_band_gap_eV": 0.07, "onset_of_direct_absorption_at_10_per_μm_eV": 8.03, "direct_absorption_at_589_nm_per_μm": 0, "efficiency_of_an_ideal_solar_cell_0.5_μm_thick_by_direct_absorption_percent": 0.0}, "ground_state": {"method": "r²SCAN+rVV10", "program": "our DFT code", "energy_above_hull_meV_per_atom": 7, "magnetic_order_without_4f_moments": "none"}, "notes_on_the_results": {"notes": ["Every transition is moved up by 1.24 eV, which makes the least direct gap 7.60 eV, as in HSE06. The band gap in HSE06 is 7.56 eV, and without phonons nothing is absorbed between the two.", "The transition across r²SCAN+rVV10's least direct gap, at a point near k = (0, 0.43, 0), is weak: its Kane energy 2|p|²/m is 0.04 eV, as a mean over polarisations. Several states lie at each end, and the Kane energy is summed over those at one end. The first transition at that point whose mean Kane energy is 1 eV or more lies 1.02 eV higher.", "Some polarisation reaches 1 per μm at 7.61 eV, and at 7.73 eV all of them do, a spread of 0.12 eV. The first polarisation lies at 16° from c and the last along b, 90° apart.", "Up to 15 eV, the mean ε₂, smoothed by 0.1 eV, has peaks of 2.4 at 9.0 eV, 4.1 at 11.7 eV and 2.8 at 14.5 eV.", "The remaining notes are on the crystal's structure and ground state.", "Its volume ends 7% smaller than in the measured structure from which it began. The calculation leaves out thermal and zero-point expansion.", "Started from a learned potential's guess instead, DFT relaxes the crystal into another form, with space group P2_1/c and 10.50 Å³ per atom, which is 12 meV per atom lower, and which the energy above the hull doesn't count."]}, "run_times": {"this_property": ["Our DFT code, HSE06 single point with band energies (60 atoms, 12 k-points, bands at 7 k-points): 12 min on 16 vCPUs (AMD EPYC).", "Our DFT code, r²SCAN+rVV10 single point with independent-particle optics (60 atoms, 24 k-points, 12-point k-mesh for the optics, 340 bands, k·p interpolation between the k-points): 65 s on 16 vCPUs (AMD EPYC).", "Our DFT code, r²SCAN+rVV10 single point with independent-particle optics (60 atoms, 24 k-points, 1 k-point for the optics, 128 empty bands): 50 s on 16 vCPUs (AMD EPYC).", "Together these used 3.7 vCPU-hours."]}}